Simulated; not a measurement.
{"formula": "Rb8Bi2Se", "space_group": "Immm", "property": "band gap", "method": {"name": "HSE06, without phonons or spin–orbit coupling, but for the values that name the coupling", "program": "dft", "known_error": "In our tests on 56 compounds of Tl, Pb or Bi, HSE06 without spin–orbit coupling missed the measured gap by 0.5 eV on average, and was usually too wide."}, "notes": ["HSE06's band edges were sought on its k-mesh, at points where the ground state's bands lie at or near their edges, and where its own levels pointed to a narrower gap. So a place that symmetry doesn't fix is usually taken from those bands, and is only rough.", "The change that spin–orbit coupling makes to the gap is from HSE06 made self-consistent with it.", "The gap with the coupling is the one to compare with measurement.", "In our tests on 16 gaps under 4 eV, HSE06 with the coupling was 0.2 eV narrower than measured on average, and it can be 1 eV narrower in an ionic crystal.", "Coordinates of k are in the reciprocal axes of the conventional cell.", "The remaining notes are on the crystal's structure and ground state.", "The ground state's two gaps alone don't show whether spin–orbit coupling has inverted the bands."], "caution": "Some of these results are doubtful; see the notes after them.", "structure": {"cell": {"a": 6.215, "b": 8.336, "c": 18.841}, "sites": [["Rb", "4g", 0, 0.255, 0], ["Rb", "4i", 0, 0, 0.1979], ["Rb", "8l", 0, 0.2468, 0.3585], ["Bi", "4j", 0.5, 0, 0.3236], ["Se", "2b", 0, 0.5, 0.5]], "relaxed_in": "r²SCAN+rVV10", "starting_structure": "a calculated one from the Alexandria database"}, "values": {"band_gap_eV": 0.58, "gap_type": "indirect", "valence_top_at": "near k = (0.33, 0, 1)", "conduction_bottom_at": "Γ", "least_direct_gap_eV": 0.66, "least_direct_gap_at": "Γ", "band_gap_with_spin_orbit_eV": 0.22, "least_direct_gap_with_spin_orbit_eV": 0.33}, "ground_state": {"method": "r²SCAN+rVV10", "program": "dft", "energy_above_hull_meV_per_atom": 17, "band_gap_eV": 0.43, "band_gap_with_spin_orbit_eV": 0.14, "magnetic_order": "none"}, "notes_on_the_results": {"notes": ["In so narrow a gap the coupling may have inverted the bands, which this calculation doesn't check."]}, "run_times": {"this_property": ["HSE06 single point with band energies, 2 runs (11 atoms): 26 s (48 k-points, bands at 2 k-points) and 39 s (32 k-points, bands at 4 k-points) on 32 vCPUs (Intel Xeon).", "HSE06 single point with band energies (11 atoms, 9 k-points, bands at 5 k-points): 23 s on 16 vCPUs (Intel Xeon).", "HSE06+SOC single point with band energies, 3 runs (11 atoms, 32 k-points): from 1.8 min to 3.7 min (both of those: bands at 5 k-points) on 32 vCPUs, summing to 7.8 min.", "Together these used 4.8 vCPU-hours."]}}